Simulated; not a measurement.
{"material": "amorphous Ti₀.₉Al₀.₁O₁.₉₅ on 4H-SiC", "family": "amorphous insulators on GaN and silicon carbide", "design": {"channel": "4H-SiC", "host": "Ti", "guest": "Al", "share": 0.1, "nitrogen": 0}, "what": "one periodic stack of amorphous Ti₀.₉Al₀.₁O₁.₉₅ and 4H-SiC(0001), with two interfaces", "formula": "Al4Ti31C120H24O80Si120", "method": "Quenched from the melt with the learned potential PET-MAD, and partly relaxed in r²SCAN with the channel's inner planes held. The barriers use this stack's line-up, HSE06 edges for the channel, and dielectric-dependent PBE0 edges for the vibrating glass. The channel is two mirrored halves, whose backs are capped with hydrogen and face each other across a gap.", "check_against_measurements": {"summary": "Barriers for holes were compared with 18 photoemission values from three groups, mostly of simple oxides on GaN. A change of insulator within one group's values was 0.63 eV off, against 1.03 eV for predicting no change, but among the metal oxides alone it was hardly better than predicting no change. Barriers for electrons failed the same check (1.6 eV off, no better than no change), and oxynitrides, the interface's own dipole and the other properties are unchecked.", "properties": {"barrier for holes": {"bar": "missed, with an error in a change of 0.63 eV, where 0.5 was allowed and predicting no change gives 1.03", "least_change_taken_as_resolved": "0.65 eV"}}, "failed": {"barrier for electrons": "an error in a change of 1.63 eV, against a bar of 0.50 and 1.60 for predicting no change"}}, "known_limit": "Against 12 measured cases on GaN and SiC, ten of this method's conduction edges were within about 0.8 eV, as often high as low. MgO's was about 3 eV too low, and that of an oxide of Al and Ti 1.5 eV too high. So a change in the barrier for electrons between insulators was no better than predicting none.", "caveats": ["By our own rule, a cell is partly crystallised if its cations' strongest Bragg peak is over half a perfect crystal's. Glassy ones have 0.15 to 0.4 of it, and some lie between.", "The hybrid's gaps of these glasses can miss those of real films by about 2 eV either way. Silica's is 9.9 eV against a measured 8.9 (Afanas'ev and Stesmans, 2000), and MgO's barriers on GaN are 2.3 eV for holes and 0.1 for electrons, against a measured 1.2 and 2.8 (Supardan and colleagues, 2019)."], "why_null": "On GaN, this method put the conduction edge about 3 eV too low for MgO, and 1.5 eV too high for an oxide of Al and Ti, so it gives no barrier for electrons for insulators like those.", "quench_ps": 14.1, "partly_crystallised": false, "strongest_bragg_peak_of_the_cations": 0.31, "barriers_ev": {"electrons": null, "holes": 1.875}, "r2scan_gap_at_one_k_point_ev": 1.676, "largest_force_left_ev_angstrom": 0.187, "structure_from_learned_potential": {"lattice_angstrom": [[9.228, 5.328, 0.0], [-9.228, 5.328, 0.0], [0.0, 0.0, 45.147]], "sites_fractional": [["Si", 0.9975, 0.5052, 0.6076], ["Si", 0.1685, 0.8345, 0.6094], ["Si", 0.9974, 0.0071, 0.607], ["Si", 0.167, 0.3355, 0.6055], ["Si", 0.3269, 0.6652, 0.6064], ["Si", 0.3287, 0.1665, 0.6065], ["Si", 0.5007, 0.5087, 0.6075], ["Si", 0.6672, 0.8372, 0.6073], ["Si", 0.5011, 0.004, 0.6061], ["Si", 0.6665, 0.3364, 0.6067], ["Si", 0.8293, 0.6691, 0.6081], ["Si", 0.8291, 0.1684, 0.6063], ["C", 0.1637, 0.6688, 0.5926], ["C", 0.3321, 0.0012, 0.5934], ["C", 0.1646, 0.1684, 0.5919], ["C", 0.3331, 0.5021, 0.5923], ["C", 0.498, 0.8336, 0.5939], ["C", 0.4981, 0.3371, 0.5945], ["C", 0.6668, 0.6712, 0.5928], ["C", 0.8305, 0.0026, 0.5924], ["C", 0.6658, 0.1707, 0.5918], ["C", 0.8315, 0.504, 0.5932], ["C", 0.9997, 0.837, 0.5955], ["C", 0.9985, 0.3365, 0.594], ["Si", 0.166, 0.6672, 0.5513], ["Si", 0.3327, 0.9997, 0.5516], ["Si", 0.1662, 0.1667, 0.5508], ["Si", 0.3335, 0.5003, 0.551], ["Si", 0.4997, 0.8332, 0.5516], ["Si", 0.4996, 0.3341, 0.5518], ["Si", 0.6668, 0.6674, 0.5513], ["Si", 0.8327, 0.0002, 0.5511], ["Si", 0.6666, 0.1675, 0.5508], ["Si", 0.8332, 0.501, 0.5515], ["Si", 0.0001, 0.8337, 0.5524], ["Si", 0.9997, 0.3341, 0.5516], ["C", 0.1667, 0.5, 0.5374], ["C", 0.3333, 0.8333, 0.5374], ["C", 0.1667, 1.0, 0.5374], ["C", 0.3333, 0.3333, 0.5374], ["C", 0.5, 0.6667, 0.5374], ["C", 0.5, 0.1667, 0.5374], ["C", 0.6667, 0.5, 0.5374], ["C", 0.8333, 0.8333, 0.5374], ["C", 0.6667, 1.0, 0.5374], ["C", 0.8333, 0.3333, 0.5374], ["C", 0.0, 0.6667, 0.5374], ["C", 0.0, 0.1667, 0.5374], ["Si", 0.1667, 0.5, 0.4955], ["Si", 0.3333, 0.8333, 0.4955], ["Si", 0.1667, 1.0, 0.4955], ["Si", 0.3333, 0.3333, 0.4955], ["Si", 0.5, 0.6667, 0.4955], ["Si", 0.5, 0.1667, 0.4955], ["Si", 0.6667, 0.5, 0.4955], ["Si", 0.8333, 0.8333, 0.4955], ["Si", 0.6667, 1.0, 0.4955], ["Si", 0.8333, 0.3333, 0.4955], ["Si", 0.0, 0.6667, 0.4955], ["Si", 0.0, 0.1667, 0.4955], ["C", 0.1667, 0.6667, 0.4815], ["C", 0.3333, 0.0, 0.4815], ["C", 0.1667, 0.1667, 0.4815], ["C", 0.3333, 0.5, 0.4815], ["C", 0.5, 0.8333, 0.4815], ["C", 0.5, 0.3333, 0.4815], ["C", 0.6667, 0.6667, 0.4815], ["C", 0.8333, 0.0, 0.4815], ["C", 0.6667, 0.1667, 0.4815], ["C", 0.8333, 0.5, 0.4815], ["C", 0.0, 0.8333, 0.4815], ["C", 0.0, 0.3333, 0.4815], ["Si", 0.1667, 0.6667, 0.4397], ["Si", 0.3333, 0.0, 0.4397], ["Si", 0.1667, 0.1667, 0.4397], ["Si", 0.3333, 0.5, 0.4397], ["Si", 0.5, 0.8333, 0.4397], ["Si", 0.5, 0.3333, 0.4397], ["Si", 0.6667, 0.6667, 0.4397], ["Si", 0.8333, 0.0, 0.4397], ["Si", 0.6667, 0.1667, 0.4397], ["Si", 0.8333, 0.5, 0.4397], ["Si", 0.0, 0.8333, 0.4397], ["Si", 0.0, 0.3333, 0.4397], ["C", 1.0, 0.5, 0.4259], ["C", 0.1667, 0.8333, 0.4259], ["C", 0.0, 0.0, 0.4259], ["C", 0.1667, 0.3333, 0.4259], ["C", 0.3333, 0.6667, 0.4259], ["C", 0.3333, 0.1667, 0.4259], ["C", 0.5, 0.5, 0.4259], ["C", 0.6667, 0.8333, 0.4259], ["C", 0.5, 1.0, 0.4259], ["C", 0.6667, 0.3333, 0.4259], ["C", 0.8333, 0.6667, 0.4259], ["C", 0.8333, 0.1667, 0.4259], ["Si", 1.0, 0.5, 0.3839], ["Si", 0.1667, 0.8333, 0.3839], ["Si", 0.0, 0.0, 0.3839], ["Si", 0.1667, 0.3333, 0.3839], ["Si", 0.3333, 0.6667, 0.3839], ["Si", 0.3333, 0.1667, 0.3839], ["Si", 0.5, 0.5, 0.3839], ["Si", 0.6667, 0.8333, 0.3839], ["Si", 0.5, 1.0, 0.3839], ["Si", 0.6667, 0.3333, 0.3839], ["Si", 0.8333, 0.6667, 0.3839], ["Si", 0.8333, 0.1667, 0.3839], ["C", 0.1667, 0.6667, 0.3699], ["C", 0.3333, 0.0, 0.3699], ["C", 0.1667, 0.1667, 0.3699], ["C", 0.3333, 0.5, 0.3699], ["C", 0.5, 0.8333, 0.3699], ["C", 0.5, 0.3333, 0.3699], ["C", 0.6667, 0.6667, 0.3699], ["C", 0.8333, 0.0, 0.3699], ["C", 0.6667, 0.1667, 0.3699], ["C", 0.8333, 0.5, 0.3699], ["C", 0.0, 0.8333, 0.3699], ["C", 0.0, 0.3333, 0.3699], ["H", 0.1667, 0.6667, 0.3462], ["H", 0.3333, 0.0, 0.3462], ["H", 0.1667, 0.1667, 0.3462], ["H", 0.3333, 0.5, 0.3462], ["H", 0.5, 0.8333, 0.3462], ["H", 0.5, 0.3333, 0.3462], ["H", 0.6667, 0.6667, 0.3462], ["H", 0.8333, 0.0, 0.3462], ["H", 0.6667, 0.1667, 0.3462], ["H", 0.8333, 0.5, 0.3462], ["H", 0.0, 0.8333, 0.3462], ["H", 0.0, 0.3333, 0.3462], ["Si", 0.0005, 0.504, 0.9993], ["Si", 0.1714, 0.8334, 0.0025], ["Si", 0.9991, 0.9995, 0.0], ["Si", 0.1701, 0.3392, 0.9979], ["Si", 0.3328, 0.6654, 0.9999], ["Si", 0.3355, 0.1653, 0.9988], ["Si", 0.5028, 0.5011, 0.0006], ["Si", 0.6685, 0.8399, 0.9999], ["Si", 0.5004, 0.0016, 0.0015], ["Si", 0.6667, 0.336, 0.9997], ["Si", 0.8398, 0.6723, 0.999], ["Si", 0.8317, 0.1696, 0.9989], ["C", 0.1669, 0.6649, 0.0148], ["C", 0.3352, 0.0013, 0.0153], ["C", 0.168, 0.1691, 0.0119], ["C", 0.336, 0.5013, 0.014], ["C", 0.5001, 0.8338, 0.0137], ["C", 0.5001, 0.3332, 0.014], ["C", 0.6713, 0.6721, 0.0128], ["C", 0.8342, 0.0045, 0.014], ["C", 0.6669, 0.1694, 0.014], ["C", 0.8339, 0.5033, 0.0134], ["C", 0.0035, 0.8351, 0.0144], ["C", 0.0003, 0.3356, 0.0125], ["Si", 0.1664, 0.6657, 0.0561], ["Si", 0.3337, 0.0006, 0.0563], ["Si", 0.1671, 0.1675, 0.0547], ["Si", 0.3335, 0.4999, 0.0556], ["Si", 0.5, 0.8331, 0.0557], ["Si", 0.4998, 0.3329, 0.0556], ["Si", 0.6678, 0.6678, 0.0553], ["Si", 0.8335, 0.0011, 0.0556], ["Si", 0.6669, 0.1675, 0.0558], ["Si", 0.8335, 0.5008, 0.0554], ["Si", 0.0002, 0.8334, 0.0559], ["Si", 0.0001, 0.3336, 0.055], ["C", 0.1667, 0.5, 0.0696], ["C", 0.3333, 0.8333, 0.0696], ["C", 0.1667, 1.0, 0.0696], ["C", 0.3333, 0.3333, 0.0696], ["C", 0.5, 0.6667, 0.0696], ["C", 0.5, 0.1667, 0.0696], ["C", 0.6667, 0.5, 0.0696], ["C", 0.8333, 0.8333, 0.0696], ["C", 0.6667, 1.0, 0.0696], ["C", 0.8333, 0.3333, 0.0696], ["C", 0.0, 0.6667, 0.0696], ["C", 0.0, 0.1667, 0.0696], ["Si", 0.1667, 0.5, 0.1115], ["Si", 0.3333, 0.8333, 0.1115], ["Si", 0.1667, 1.0, 0.1115], ["Si", 0.3333, 0.3333, 0.1115], ["Si", 0.5, 0.6667, 0.1115], ["Si", 0.5, 0.1667, 0.1115], ["Si", 0.6667, 0.5, 0.1115], ["Si", 0.8333, 0.8333, 0.1115], ["Si", 0.6667, 1.0, 0.1115], ["Si", 0.8333, 0.3333, 0.1115], ["Si", 0.0, 0.6667, 0.1115], ["Si", 0.0, 0.1667, 0.1115], ["C", 0.1667, 0.6667, 0.1255], ["C", 0.3333, 0.0, 0.1255], ["C", 0.1667, 0.1667, 0.1255], ["C", 0.3333, 0.5, 0.1255], ["C", 0.5, 0.8333, 0.1255], ["C", 0.5, 0.3333, 0.1255], ["C", 0.6667, 0.6667, 0.1255], ["C", 0.8333, 0.0, 0.1255], ["C", 0.6667, 0.1667, 0.1255], ["C", 0.8333, 0.5, 0.1255], ["C", 0.0, 0.8333, 0.1255], ["C", 0.0, 0.3333, 0.1255], ["Si", 0.1667, 0.6667, 0.1673], ["Si", 0.3333, 0.0, 0.1673], ["Si", 0.1667, 0.1667, 0.1673], ["Si", 0.3333, 0.5, 0.1673], ["Si", 0.5, 0.8333, 0.1673], ["Si", 0.5, 0.3333, 0.1673], ["Si", 0.6667, 0.6667, 0.1673], ["Si", 0.8333, 0.0, 0.1673], ["Si", 0.6667, 0.1667, 0.1673], ["Si", 0.8333, 0.5, 0.1673], ["Si", 0.0, 0.8333, 0.1673], ["Si", 0.0, 0.3333, 0.1673], ["C", 1.0, 0.5, 0.1811], ["C", 0.1667, 0.8333, 0.1811], ["C", 0.0, 0.0, 0.1811], ["C", 0.1667, 0.3333, 0.1811], ["C", 0.3333, 0.6667, 0.1811], ["C", 0.3333, 0.1667, 0.1811], ["C", 0.5, 0.5, 0.1811], ["C", 0.6667, 0.8333, 0.1811], ["C", 0.5, 1.0, 0.1811], ["C", 0.6667, 0.3333, 0.1811], ["C", 0.8333, 0.6667, 0.1811], ["C", 0.8333, 0.1667, 0.1811], ["Si", 1.0, 0.5, 0.2231], ["Si", 0.1667, 0.8333, 0.2231], ["Si", 0.0, 0.0, 0.2231], ["Si", 0.1667, 0.3333, 0.2231], ["Si", 0.3333, 0.6667, 0.2231], ["Si", 0.3333, 0.1667, 0.2231], ["Si", 0.5, 0.5, 0.2231], ["Si", 0.6667, 0.8333, 0.2231], ["Si", 0.5, 1.0, 0.2231], ["Si", 0.6667, 0.3333, 0.2231], ["Si", 0.8333, 0.6667, 0.2231], ["Si", 0.8333, 0.1667, 0.2231], ["C", 0.1667, 0.6667, 0.2371], ["C", 0.3333, 0.0, 0.2371], ["C", 0.1667, 0.1667, 0.2371], ["C", 0.3333, 0.5, 0.2371], ["C", 0.5, 0.8333, 0.2371], ["C", 0.5, 0.3333, 0.2371], ["C", 0.6667, 0.6667, 0.2371], ["C", 0.8333, 0.0, 0.2371], ["C", 0.6667, 0.1667, 0.2371], ["C", 0.8333, 0.5, 0.2371], ["C", 0.0, 0.8333, 0.2371], ["C", 0.0, 0.3333, 0.2371], ["H", 0.1667, 0.6667, 0.2608], ["H", 0.3333, 0.0, 0.2608], ["H", 0.1667, 0.1667, 0.2608], ["H", 0.3333, 0.5, 0.2608], ["H", 0.5, 0.8333, 0.2608], ["H", 0.5, 0.3333, 0.2608], ["H", 0.6667, 0.6667, 0.2608], ["H", 0.8333, 0.0, 0.2608], ["H", 0.6667, 0.1667, 0.2608], ["H", 0.8333, 0.5, 0.2608], ["H", 0.0, 0.8333, 0.2608], ["H", 0.0, 0.3333, 0.2608], ["O", 0.726, 0.1738, 0.9118], ["Ti", 0.8201, 0.8401, 0.941], ["Ti", 0.0023, 0.0034, 0.7181], ["O", 0.9877, 0.8253, 0.8291], ["Ti", 0.7763, 0.2525, 0.7276], ["O", 0.3669, 0.5562, 0.9107], ["O", 0.3433, 0.146, 0.9634], ["O", 0.0636, 0.4791, 0.7962], ["O", 0.4903, 0.6472, 0.6929], ["O", 0.9159, 0.9352, 0.7587], ["O", 0.8672, 0.6039, 0.7872], ["O", 0.202, 0.5314, 0.6897], ["O", 0.6887, 0.5735, 0.6951], ["O", 0.4298, 0.0293, 0.7962], ["O", 0.3035, 0.1556, 0.6423], ["Ti", 0.1752, 0.9058, 0.8176], ["O", 0.1803, 0.8222, 0.6451], ["O", 0.6034, 0.1655, 0.746], ["Ti", 0.0622, 0.7214, 0.9332], ["O", 0.6227, 0.9548, 0.7842], ["O", 0.1532, 0.7787, 0.7881], ["O", 0.9029, 0.1034, 0.7997], ["O", 0.8111, 0.8694, 0.6924], ["Ti", 0.8145, 0.6554, 0.8248], ["Ti", 0.298, 0.9663, 0.694], ["O", 0.1458, 0.1304, 0.741], ["O", 0.7724, 0.3499, 0.6935], ["Ti", 0.5075, 0.5788, 0.8316], ["Ti", 0.8274, 0.0241, 0.6712], ["Ti", 0.3264, 0.4953, 0.6687], ["O", 0.1915, 0.6077, 0.7482], ["O", 0.9035, 0.9503, 0.91], ["Al", 0.6687, 0.6944, 0.6686], ["O", 0.186, 0.071, 0.802], ["O", 0.2674, 0.901, 0.8519], ["Ti", 0.8603, 0.3372, 0.9336], ["O", 0.9725, 0.9724, 0.9647], ["Ti", 0.1786, 0.1762, 0.6673], ["O", 0.6786, 0.8613, 0.963], ["Ti", 0.7345, 0.866, 0.7783], ["O", 0.3233, 0.6553, 0.9641], ["Ti", 0.5407, 0.6828, 0.894], ["O", 0.8669, 0.4191, 0.7535], ["O", 0.8103, 0.1705, 0.9626], ["O", 0.6769, 0.3365, 0.643], ["Ti", 0.2137, 0.5159, 0.9354], ["O", 0.4615, 0.8392, 0.7383], ["Ti", 0.8314, 0.5307, 0.6751], ["O", 0.6817, 0.6369, 0.8609], ["Ti", 0.3473, 0.6763, 0.718], ["O", 0.8545, 0.6874, 0.9619], ["O", 0.6849, 0.8427, 0.6439], ["Ti", 0.4508, 0.9875, 0.756], ["O", 0.5794, 0.011, 0.8488], ["O", 0.1833, 0.3359, 0.6419], ["O", 0.18, 0.3649, 0.9622], ["O", 0.295, 0.7917, 0.6923], ["Al", 0.3335, 0.9958, 0.9447], ["O", 0.1783, 0.9307, 0.9213], ["O", 0.6042, 0.8622, 0.9086], ["O", 0.4931, 0.999, 0.9649], ["Ti", 0.3669, 0.2701, 0.8765], ["Ti", 0.0734, 0.1068, 0.7789], ["O", 0.8108, 0.1573, 0.6424], ["Ti", 0.0396, 0.5986, 0.7722], ["O", 0.9981, 0.514, 0.9628], ["O", 0.9685, 0.7563, 0.8978], ["O", 0.3729, 0.5229, 0.7411], ["O", 0.1348, 0.3073, 0.7798], ["Ti", 0.2563, 0.5013, 0.7738], ["O", 0.8047, 0.6584, 0.6446], ["Ti", 0.804, 0.5955, 0.8857], ["O", 0.0004, 0.1401, 0.6928], ["Ti", 0.4365, 0.0083, 0.8715], ["O", 0.4649, 0.1842, 0.8622], ["O", 0.5979, 0.436, 0.7508], ["O", 0.52, 0.0212, 0.6417], ["O", 0.5159, 0.4949, 0.9647], ["O", 0.0223, 0.3788, 0.9175], ["Al", 0.0663, 0.9615, 0.8979], ["O", 0.9946, 0.0383, 0.6425], ["O", 0.6543, 0.7258, 0.7494], ["O", 0.9977, 0.6405, 0.6908], ["Ti", 0.6162, 0.4553, 0.9374], ["O", 0.3008, 0.6408, 0.6421], ["Ti", 0.6384, 0.1692, 0.6674], ["O", 0.3937, 0.5817, 0.8008], ["O", 0.1389, 0.0009, 0.6912], ["O", 0.995, 0.5222, 0.6436], ["O", 0.4473, 0.9972, 0.9133], ["O", 0.3891, 0.4063, 0.8497], ["Ti", 0.5674, 0.5624, 0.7291], ["O", 0.1661, 0.6615, 0.9174], ["O", 0.5064, 0.5408, 0.6435], ["O", 0.7994, 0.4726, 0.9155], ["Ti", 0.7014, 0.4197, 0.7813], ["O", 0.6248, 0.4719, 0.8109], ["O", 0.4855, 0.3535, 0.9098], ["Ti", 0.6253, 0.0133, 0.9323], ["O", 0.3069, 0.3334, 0.6879], ["O", 0.6718, 0.3453, 0.9633], ["Al", 0.1541, 0.6581, 0.6663], ["O", 0.4783, 0.6924, 0.8568], ["O", 0.8603, 0.5537, 0.8514], ["Ti", 0.6053, 0.0722, 0.8112], ["O", 0.4726, 0.1219, 0.6883], ["O", 0.8903, 0.1945, 0.7467], ["O", 0.191, 0.8332, 0.9665], ["O", 0.7049, 0.7525, 0.8094], ["O", 0.7451, 0.2641, 0.8008], ["O", 0.7217, 0.0907, 0.6948], ["Ti", 0.9249, 0.2717, 0.7841], ["O", 0.6826, 0.6463, 0.9173], ["O", 0.1839, 0.1245, 0.8803], ["O", 0.303, 0.9735, 0.7342]]}, "structure_after_r2scan": {"lattice_angstrom": [[9.228, 5.328, 0.0], [-9.228, 5.328, 0.0], [0.0, 0.0, 45.147]], "sites_fractional": [["Si", 0.9993, 0.501, 0.607], ["Si", 0.1713, 0.8315, 0.609], ["Si", 0.9997, 0.0037, 0.6063], ["Si", 0.1694, 0.332, 0.6056], ["Si", 0.3285, 0.6608, 0.6064], ["Si", 0.3316, 0.1629, 0.6066], ["Si", 0.5028, 0.5048, 0.6068], ["Si", 0.6693, 0.8332, 0.6071], ["Si", 0.4999, 0.0014, 0.6074], ["Si", 0.6684, 0.3323, 0.6071], ["Si", 0.8316, 0.6649, 0.6074], ["Si", 0.8292, 0.1629, 0.6062], ["C", 0.1656, 0.6656, 0.5926], ["C", 0.3332, 0.9981, 0.5932], ["C", 0.1674, 0.1658, 0.592], ["C", 0.3345, 0.4989, 0.5922], ["C", 0.4994, 0.8318, 0.5949], ["C", 0.5003, 0.3338, 0.5946], ["C", 0.6686, 0.668, 0.5925], ["C", 0.8322, 0.9992, 0.5923], ["C", 0.6656, 0.1661, 0.5924], ["C", 0.8329, 0.4998, 0.5931], ["C", 0.002, 0.8338, 0.5955], ["C", 0.9996, 0.3321, 0.5943], ["Si", 0.1663, 0.6668, 0.5513], ["Si", 0.333, 0.9992, 0.5515], ["Si", 0.1668, 0.1664, 0.5508], ["Si", 0.3336, 0.4997, 0.5509], ["Si", 0.4999, 0.8331, 0.5519], ["Si", 0.5, 0.3334, 0.5518], ["Si", 0.6671, 0.667, 0.5511], ["Si", 0.8328, 0.9996, 0.5509], ["Si", 0.6662, 0.1665, 0.551], ["Si", 0.8332, 0.5, 0.5514], ["Si", 0.0006, 0.8333, 0.5522], ["Si", 0.9998, 0.3331, 0.5516], ["C", 0.1667, 0.5, 0.5374], ["C", 0.3333, 0.8333, 0.5374], ["C", 0.1667, 1.0, 0.5374], ["C", 0.3333, 0.3333, 0.5374], ["C", 0.5, 0.6667, 0.5374], ["C", 0.5, 0.1667, 0.5374], ["C", 0.6667, 0.5, 0.5374], ["C", 0.8333, 0.8333, 0.5374], ["C", 0.6667, 1.0, 0.5374], ["C", 0.8333, 0.3333, 0.5374], ["C", 0.0, 0.6667, 0.5374], ["C", 0.0, 0.1667, 0.5374], ["Si", 0.1667, 0.5, 0.4955], ["Si", 0.3333, 0.8333, 0.4955], ["Si", 0.1667, 1.0, 0.4955], ["Si", 0.3333, 0.3333, 0.4955], ["Si", 0.5, 0.6667, 0.4955], ["Si", 0.5, 0.1667, 0.4955], ["Si", 0.6667, 0.5, 0.4955], ["Si", 0.8333, 0.8333, 0.4955], ["Si", 0.6667, 1.0, 0.4955], ["Si", 0.8333, 0.3333, 0.4955], ["Si", 0.0, 0.6667, 0.4955], ["Si", 0.0, 0.1667, 0.4955], ["C", 0.1667, 0.6667, 0.4815], ["C", 0.3333, 0.0, 0.4815], ["C", 0.1667, 0.1667, 0.4815], ["C", 0.3333, 0.5, 0.4815], ["C", 0.5, 0.8333, 0.4815], ["C", 0.5, 0.3333, 0.4815], ["C", 0.6667, 0.6667, 0.4815], ["C", 0.8333, 0.0, 0.4815], ["C", 0.6667, 0.1667, 0.4815], ["C", 0.8333, 0.5, 0.4815], ["C", 0.0, 0.8333, 0.4815], ["C", 0.0, 0.3333, 0.4815], ["Si", 0.1667, 0.6667, 0.4397], ["Si", 0.3333, 0.0, 0.4397], ["Si", 0.1667, 0.1667, 0.4397], ["Si", 0.3333, 0.5, 0.4397], ["Si", 0.5, 0.8333, 0.4397], ["Si", 0.5, 0.3333, 0.4397], ["Si", 0.6667, 0.6667, 0.4397], ["Si", 0.8333, 0.0, 0.4397], ["Si", 0.6667, 0.1667, 0.4397], ["Si", 0.8333, 0.5, 0.4397], ["Si", 0.0, 0.8333, 0.4397], ["Si", 0.0, 0.3333, 0.4397], ["C", 1.0, 0.5, 0.4259], ["C", 0.1667, 0.8333, 0.4259], ["C", 0.0, 0.0, 0.4259], ["C", 0.1667, 0.3333, 0.4259], ["C", 0.3333, 0.6667, 0.4259], ["C", 0.3333, 0.1667, 0.4259], ["C", 0.5, 0.5, 0.4259], ["C", 0.6667, 0.8333, 0.4259], ["C", 0.5, 1.0, 0.4259], ["C", 0.6667, 0.3333, 0.4259], ["C", 0.8333, 0.6667, 0.4259], ["C", 0.8333, 0.1667, 0.4259], ["Si", 1.0, 0.5, 0.3839], ["Si", 0.1667, 0.8333, 0.3839], ["Si", 0.0, 0.0, 0.3839], ["Si", 0.1667, 0.3333, 0.3839], ["Si", 0.3333, 0.6667, 0.3839], ["Si", 0.3333, 0.1667, 0.3839], ["Si", 0.5, 0.5, 0.3839], ["Si", 0.6667, 0.8333, 0.3839], ["Si", 0.5, 1.0, 0.3839], ["Si", 0.6667, 0.3333, 0.3839], ["Si", 0.8333, 0.6667, 0.3839], ["Si", 0.8333, 0.1667, 0.3839], ["C", 0.1667, 0.6667, 0.3699], ["C", 0.3333, 0.0, 0.3699], ["C", 0.1667, 0.1667, 0.3699], ["C", 0.3333, 0.5, 0.3699], ["C", 0.5, 0.8333, 0.3699], ["C", 0.5, 0.3333, 0.3699], ["C", 0.6667, 0.6667, 0.3699], ["C", 0.8333, 0.0, 0.3699], ["C", 0.6667, 0.1667, 0.3699], ["C", 0.8333, 0.5, 0.3699], ["C", 0.0, 0.8333, 0.3699], ["C", 0.0, 0.3333, 0.3699], ["H", 0.1667, 0.6667, 0.3462], ["H", 0.3333, 0.0, 0.3462], ["H", 0.1667, 0.1667, 0.3462], ["H", 0.3333, 0.5, 0.3462], ["H", 0.5, 0.8333, 0.3462], ["H", 0.5, 0.3333, 0.3462], ["H", 0.6667, 0.6667, 0.3462], ["H", 0.8333, 0.0, 0.3462], ["H", 0.6667, 0.1667, 0.3462], ["H", 0.8333, 0.5, 0.3462], ["H", 0.0, 0.8333, 0.3462], ["H", 0.0, 0.3333, 0.3462], ["Si", 0.999, 0.5015, 0.9998], ["Si", 0.1694, 0.8315, 0.0025], ["Si", 0.9975, 0.9982, 0.0003], ["Si", 0.1675, 0.3366, 0.9987], ["Si", 0.3307, 0.664, 0.0001], ["Si", 0.333, 0.1635, 0.999], ["Si", 0.5011, 0.4993, 0.0004], ["Si", 0.6668, 0.8374, 0.0001], ["Si", 0.498, 0.0002, 0.0019], ["Si", 0.6649, 0.3348, 0.9997], ["Si", 0.8375, 0.6704, 0.9991], ["Si", 0.8294, 0.1676, 0.9994], ["C", 0.1653, 0.6637, 0.0149], ["C", 0.333, 0.9997, 0.0153], ["C", 0.1662, 0.1674, 0.0121], ["C", 0.3349, 0.4999, 0.0139], ["C", 0.4987, 0.8326, 0.0136], ["C", 0.4984, 0.3318, 0.0138], ["C", 0.6691, 0.6699, 0.0128], ["C", 0.8327, 0.0029, 0.014], ["C", 0.6651, 0.1683, 0.014], ["C", 0.8325, 0.5017, 0.0133], ["C", 0.0018, 0.8337, 0.0142], ["C", 0.9984, 0.3335, 0.0129], ["Si", 0.1662, 0.6655, 0.0561], ["Si", 0.3333, 0.0002, 0.0564], ["Si", 0.1667, 0.167, 0.0549], ["Si", 0.3335, 0.4997, 0.0556], ["Si", 0.4996, 0.8327, 0.0557], ["Si", 0.4994, 0.3326, 0.0555], ["Si", 0.6674, 0.6673, 0.0553], ["Si", 0.8332, 0.0009, 0.0557], ["Si", 0.6664, 0.1673, 0.0558], ["Si", 0.8332, 0.5006, 0.0554], ["Si", 0.0, 0.833, 0.0559], ["Si", 0.9996, 0.3331, 0.0552], ["C", 0.1667, 0.5, 0.0696], ["C", 0.3333, 0.8333, 0.0696], ["C", 0.1667, 1.0, 0.0696], ["C", 0.3333, 0.3333, 0.0696], ["C", 0.5, 0.6667, 0.0696], ["C", 0.5, 0.1667, 0.0696], ["C", 0.6667, 0.5, 0.0696], ["C", 0.8333, 0.8333, 0.0696], ["C", 0.6667, 1.0, 0.0696], ["C", 0.8333, 0.3333, 0.0696], ["C", 0.0, 0.6667, 0.0696], ["C", 0.0, 0.1667, 0.0696], ["Si", 0.1667, 0.5, 0.1115], ["Si", 0.3333, 0.8333, 0.1115], ["Si", 0.1667, 1.0, 0.1115], ["Si", 0.3333, 0.3333, 0.1115], ["Si", 0.5, 0.6667, 0.1115], ["Si", 0.5, 0.1667, 0.1115], ["Si", 0.6667, 0.5, 0.1115], ["Si", 0.8333, 0.8333, 0.1115], ["Si", 0.6667, 1.0, 0.1115], ["Si", 0.8333, 0.3333, 0.1115], ["Si", 0.0, 0.6667, 0.1115], ["Si", 0.0, 0.1667, 0.1115], ["C", 0.1667, 0.6667, 0.1255], ["C", 0.3333, 0.0, 0.1255], ["C", 0.1667, 0.1667, 0.1255], ["C", 0.3333, 0.5, 0.1255], ["C", 0.5, 0.8333, 0.1255], ["C", 0.5, 0.3333, 0.1255], ["C", 0.6667, 0.6667, 0.1255], ["C", 0.8333, 0.0, 0.1255], ["C", 0.6667, 0.1667, 0.1255], ["C", 0.8333, 0.5, 0.1255], ["C", 0.0, 0.8333, 0.1255], ["C", 0.0, 0.3333, 0.1255], ["Si", 0.1667, 0.6667, 0.1673], ["Si", 0.3333, 0.0, 0.1673], ["Si", 0.1667, 0.1667, 0.1673], ["Si", 0.3333, 0.5, 0.1673], ["Si", 0.5, 0.8333, 0.1673], ["Si", 0.5, 0.3333, 0.1673], ["Si", 0.6667, 0.6667, 0.1673], ["Si", 0.8333, 0.0, 0.1673], ["Si", 0.6667, 0.1667, 0.1673], ["Si", 0.8333, 0.5, 0.1673], ["Si", 0.0, 0.8333, 0.1673], ["Si", 0.0, 0.3333, 0.1673], ["C", 1.0, 0.5, 0.1811], ["C", 0.1667, 0.8333, 0.1811], ["C", 0.0, 0.0, 0.1811], ["C", 0.1667, 0.3333, 0.1811], ["C", 0.3333, 0.6667, 0.1811], ["C", 0.3333, 0.1667, 0.1811], ["C", 0.5, 0.5, 0.1811], ["C", 0.6667, 0.8333, 0.1811], ["C", 0.5, 1.0, 0.1811], ["C", 0.6667, 0.3333, 0.1811], ["C", 0.8333, 0.6667, 0.1811], ["C", 0.8333, 0.1667, 0.1811], ["Si", 1.0, 0.5, 0.2231], ["Si", 0.1667, 0.8333, 0.2231], ["Si", 0.0, 0.0, 0.2231], ["Si", 0.1667, 0.3333, 0.2231], ["Si", 0.3333, 0.6667, 0.2231], ["Si", 0.3333, 0.1667, 0.2231], ["Si", 0.5, 0.5, 0.2231], ["Si", 0.6667, 0.8333, 0.2231], ["Si", 0.5, 1.0, 0.2231], ["Si", 0.6667, 0.3333, 0.2231], ["Si", 0.8333, 0.6667, 0.2231], ["Si", 0.8333, 0.1667, 0.2231], ["C", 0.1667, 0.6667, 0.2371], ["C", 0.3333, 0.0, 0.2371], ["C", 0.1667, 0.1667, 0.2371], ["C", 0.3333, 0.5, 0.2371], ["C", 0.5, 0.8333, 0.2371], ["C", 0.5, 0.3333, 0.2371], ["C", 0.6667, 0.6667, 0.2371], ["C", 0.8333, 0.0, 0.2371], ["C", 0.6667, 0.1667, 0.2371], ["C", 0.8333, 0.5, 0.2371], ["C", 0.0, 0.8333, 0.2371], ["C", 0.0, 0.3333, 0.2371], ["H", 0.1667, 0.6667, 0.2608], ["H", 0.3333, 0.0, 0.2608], ["H", 0.1667, 0.1667, 0.2608], ["H", 0.3333, 0.5, 0.2608], ["H", 0.5, 0.8333, 0.2608], ["H", 0.5, 0.3333, 0.2608], ["H", 0.6667, 0.6667, 0.2608], ["H", 0.8333, 0.0, 0.2608], ["H", 0.6667, 0.1667, 0.2608], ["H", 0.8333, 0.5, 0.2608], ["H", 0.0, 0.8333, 0.2608], ["H", 0.0, 0.3333, 0.2608], ["O", 0.7169, 0.1737, 0.9121], ["Ti", 0.8208, 0.8398, 0.9416], ["Ti", 0.0297, 0.9818, 0.717], ["O", 0.9653, 0.7787, 0.8238], ["Ti", 0.8215, 0.2446, 0.7257], ["O", 0.3463, 0.5417, 0.9115], ["O", 0.3381, 0.1437, 0.9636], ["O", 0.0749, 0.4282, 0.7922], ["O", 0.5026, 0.6392, 0.6924], ["O", 0.9592, 0.8973, 0.7553], ["O", 0.8859, 0.5756, 0.7809], ["O", 0.2136, 0.5247, 0.691], ["O", 0.696, 0.5577, 0.6929], ["O", 0.4717, 0.0062, 0.7826], ["O", 0.3141, 0.1465, 0.6427], ["Ti", 0.1549, 0.8502, 0.8207], ["O", 0.1914, 0.819, 0.645], ["O", 0.6595, 0.1972, 0.7464], ["Ti", 0.055, 0.7188, 0.9331], ["O", 0.6564, 0.8884, 0.7905], ["O", 0.1661, 0.7219, 0.7966], ["O", 0.9426, 0.0362, 0.7976], ["O", 0.8227, 0.8511, 0.6903], ["Ti", 0.8111, 0.5742, 0.8203], ["Ti", 0.3183, 0.9545, 0.6839], ["O", 0.1758, 0.1165, 0.7379], ["O", 0.7925, 0.337, 0.6915], ["Ti", 0.5223, 0.5676, 0.8331], ["Ti", 0.8425, 0.0074, 0.6709], ["Ti", 0.3355, 0.4881, 0.6684], ["O", 0.2223, 0.6008, 0.7498], ["O", 0.8967, 0.9436, 0.9094], ["Al", 0.6779, 0.683, 0.667], ["O", 0.218, 0.019, 0.7999], ["O", 0.2501, 0.8772, 0.8567], ["Ti", 0.8539, 0.3315, 0.9345], ["O", 0.9706, 0.9718, 0.9647], ["Ti", 0.1862, 0.1701, 0.6672], ["O", 0.6761, 0.8548, 0.9631], ["Ti", 0.7777, 0.8243, 0.7809], ["O", 0.3178, 0.6519, 0.9643], ["Ti", 0.5249, 0.6748, 0.8998], ["O", 0.9075, 0.4197, 0.7455], ["O", 0.8067, 0.1679, 0.963], ["O", 0.6829, 0.3287, 0.6435], ["Ti", 0.1979, 0.5076, 0.9373], ["O", 0.489, 0.8487, 0.7334], ["Ti", 0.8405, 0.5191, 0.6737], ["O", 0.6876, 0.5662, 0.8548], ["Ti", 0.3632, 0.6701, 0.7185], ["O", 0.8497, 0.6837, 0.9616], ["O", 0.6907, 0.8352, 0.6438], ["Ti", 0.4703, 0.0055, 0.7411], ["O", 0.5517, 0.977, 0.8451], ["O", 0.1897, 0.3298, 0.6421], ["O", 0.1728, 0.359, 0.9629], ["O", 0.3082, 0.7809, 0.6899], ["Al", 0.3255, 0.993, 0.9448], ["O", 0.1663, 0.9273, 0.9223], ["O", 0.5861, 0.8592, 0.9102], ["O", 0.4874, 0.9977, 0.9652], ["Ti", 0.3659, 0.2568, 0.8764], ["Ti", 0.1153, 0.0682, 0.7767], ["O", 0.8062, 0.1426, 0.6425], ["Ti", 0.0612, 0.5688, 0.7722], ["O", 0.9975, 0.5075, 0.9631], ["O", 0.9662, 0.7514, 0.8955], ["O", 0.3942, 0.5177, 0.7407], ["O", 0.1751, 0.269, 0.7828], ["Ti", 0.2713, 0.4672, 0.7742], ["O", 0.8105, 0.6503, 0.6438], ["Ti", 0.8232, 0.5764, 0.8816], ["O", 0.0148, 0.1225, 0.6935], ["Ti", 0.429, 0.992, 0.871], ["O", 0.4592, 0.1684, 0.8621], ["O", 0.6056, 0.4268, 0.7481], ["O", 0.506, 0.02, 0.6437], ["O", 0.5153, 0.4936, 0.9643], ["O", 0.0136, 0.3703, 0.9176], ["Al", 0.0591, 0.9544, 0.897], ["O", 0.0005, 0.0344, 0.6421], ["O", 0.6881, 0.7215, 0.7467], ["O", 0.0058, 0.6315, 0.6899], ["Ti", 0.6144, 0.4545, 0.9366], ["O", 0.301, 0.6297, 0.642], ["Ti", 0.6611, 0.1643, 0.668], ["O", 0.3975, 0.5567, 0.8021], ["O", 0.1586, 0.9923, 0.6869], ["O", 0.9995, 0.5159, 0.6433], ["O", 0.438, 0.9949, 0.9135], ["O", 0.3969, 0.3926, 0.8489], ["Ti", 0.5842, 0.5598, 0.7271], ["O", 0.1574, 0.6571, 0.9177], ["O", 0.5112, 0.5351, 0.643], ["O", 0.8027, 0.4727, 0.9158], ["Ti", 0.7247, 0.3869, 0.7686], ["O", 0.6716, 0.3853, 0.806], ["O", 0.4819, 0.3433, 0.9101], ["Ti", 0.6163, 0.014, 0.933], ["O", 0.3173, 0.3271, 0.6876], ["O", 0.671, 0.3453, 0.963], ["Al", 0.1603, 0.6458, 0.6661], ["O", 0.5177, 0.6876, 0.8596], ["O", 0.9003, 0.5311, 0.8513], ["Ti", 0.611, 0.0168, 0.8067], ["O", 0.5044, 0.0945, 0.6961], ["O", 0.9169, 0.1718, 0.7489], ["O", 0.1875, 0.8297, 0.9664], ["O", 0.6957, 0.6648, 0.8053], ["O", 0.7848, 0.1886, 0.8024], ["O", 0.7456, 0.0819, 0.6951], ["Ti", 0.9546, 0.2123, 0.7875], ["O", 0.6722, 0.6423, 0.9155], ["O", 0.18, 0.1147, 0.8791], ["O", 0.2944, 0.9458, 0.7274]]}, "definitions": "The barrier for holes is the channel's valence edge less the insulator's, and that for electrons is the insulator's conduction edge less the channel's. By our own rule, the glass's valence edge passes over one filled level for every 20 anions, which in oxides usually puts it 0.2 to 0.7 eV under the highest, and with nitrogen can put it further. Its conduction edge passes over up to as many empty levels that are spread over fewer than ten atoms.", "run_times": ["r²SCAN and HSE06 on the channel's crystal (8 atoms): 8 s on 16 vCPUs (Intel Xeon).", "melt, quench and vibrations of the glass with PET-MAD, 6 runs (106 atoms): 2,330 to 3,290 s each on 4 vCPUs (AMD EPYC).", "r²SCAN relaxation of the glass in the DFT code, 6 runs (106 atoms): 191 to 702 s each on 16 vCPUs (AMD EPYC, Intel Xeon).", "levels of the glass in the DFT code, once with HSE06 and twice with dielectric-dependent PBE0, 6 runs (106 atoms): 245 to 395 s each on 16 vCPUs (AMD EPYC).", "melt and quench of the insulator on the channel with PET-MAD, 10 runs (283 atoms): 729 to 1,799 s each on 16 vCPUs (AMD EPYC, Intel Xeon).", "r²SCAN relaxation of the stack in the DFT code, 10 runs (379 atoms): 219 to 431 s each on 16 vCPUs (AMD EPYC, Intel Xeon)."]}